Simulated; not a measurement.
{"formula": "Na2DyPuO6", "space_group": "R3", "property": "effective masses", "method": {"name": "r²SCAN without spin–orbit coupling or phonons, as the bare bands' conductivity masses, averaged over each edge's carriers at 300 K", "program": "Our DFT code and BoltzTraP2 26.3.1"}, "notes": ["A carrier's mass is the harmonic mean over directions.", "The distance to the next band is the least at one k-point, among the states within 0.1 eV of the edge.", "Real 4f levels, which are left out, can lie within the gap, and then take the place of a band edge.", "The moments are held in their order, which a real crystal may have lost at 300 K. Another order, even of nearly the same energy, can halve or double a heavy mass.", "In reality an actinide's 5f bands are much changed by spin–orbit coupling and by correlation, which are left out, so the figures for any edge that is made of them are only a rough guide.", "The remaining notes are on the crystal's structure and ground state.", "Dy is calculated as trivalent, with its 4f electrons held in the core, so their moment and levels are left out. Its PAW file is pslibrary's, regenerated with an added f projector that was set by agreement with VASP.", "A partly filled 5f shell has several states in r²SCAN, and a calculation can end in one that is up to 0.1 eV per atom above the lowest, with another gap and another ranking of the magnetic orders.", "r²SCAN puts the filled 5f levels of plutonium too high and the empty ones too low, so the real gap may be much wider than r²SCAN's, as it was by 1.5 to 2 eV in our tests of three dioxides.", "With spin–orbit coupling a gap in r²SCAN is usually too narrow, so it needn't be nearer the real one than the gap without.", "The ground state's values with spin–orbit coupling are our DFT code's without it, plus the changes that VASP finds in r²SCAN, since our DFT code can't add it with our PAW files that hold 4f electrons in the core.", "r²SCAN can choose the wrong magnetic order, or give one to a crystal that really has none."], "caution": "Some of these results are doubtful; see the notes after them.", "structure": {"cell": {"a": 5.74, "c": 14.467}, "sites": [["Na", "3a", 0, 0, 0], ["Na", "3a", 0, 0, 0.5015], ["Dy", "3a", 0, 0, 0.7326], ["Pu", "3a", 0, 0, 0.2299], ["O", "9b", 0.0162, 0.4138, 0.973], ["O", "9b", 0.0843, 0.7223, 0.8148]], "relaxed_in": "r²SCAN", "starting_structure": "a calculated one from the Alexandria database"}, "values": {"electron_mass_mₑ": 7.5, "electron_masses_by_direction_mₑ": {"in the ab plane": 6.6, "along c": 10}, "electron_density_of_states_mass_mₑ": 9.8, "effective_density_of_conduction_states_at_300_K_per_cm3": 7.7e+20, "distance_to_the_next_conduction_band_of_its_spin_eV": 0.0, "hole_mass_mₑ": 4.0, "hole_masses_by_direction_mₑ": {"in the ab plane": 4.2, "along c": 3.7}, "hole_density_of_states_mass_mₑ": 12, "effective_density_of_valence_states_at_300_K_per_cm3": 9.9e+20, "distance_to_the_next_valence_band_of_its_spin_eV": 0.01}, "ground_state": {"method": "r²SCAN", "program": "our DFT code", "energy_above_hull_meV_per_atom": 35, "magnetic_order_without_4f_moments": "antiferromagnetic"}, "notes_on_the_results": {"notes": ["The magnetic cell is twice as large as the crystal's primitive cell. That folds the bands, so the next band can be the same one, brought from another wavevector.", "The remaining notes are on the crystal's structure and ground state.", "The ground state's moments on plutonium are the spins alone, without the orbital moments that spin–orbit coupling brings. The real moments on plutonium, and their order, may be quite different, or they may vanish.", "The ground state's band edges weren't searched for again with spin–orbit coupling, so its gap with that may be too wide."], "on_the_method": {"known_error": "We have no test on magnets or on bands as narrow as its electrons' and holes', whose masses depend strongly on the functional, and whose real carriers often hop as small polarons."}}, "run_times": {"this_property": ["Our DFT code, r²SCAN single point with band energies, 6 runs (20 atoms, 196 k-points, spin-polarised): from 46 s (bands at 1 k-point) to 4.2 min (bands at 320 k-points) on 16 vCPUs (Intel Xeon), summing to 15 min.", "BoltzTraP2, band interpolation and Boltzmann transport (20 atoms, 34 bands, 534 irreducible k-points): 16 s on 4 vCPUs (AMD EPYC).", "Together these used 4.0 vCPU-hours."]}}